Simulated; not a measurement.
{"material": "amorphous Sc₂Si₂O₇ on GaN", "family": "amorphous insulators on GaN and silicon carbide", "design": {"channel": "GaN", "host": "Si", "guest": "Sc", "share": 0.5, "nitrogen": 0}, "what": "one cell of amorphous Sc₂Si₂O₇", "formula": "Sc20O70Si20", "method": "Quenched from the melt with the learned potential PET-MAD, which also gave the vibrations, and relaxed with its cell in r²SCAN (our DFT code). The gap with vibrations is from one snapshot, so its difference from the gap at rest is noisy. A gap is at Γ. It passes over one filled level for every 20 anions, and up to as many empty ones that are spread over fewer than ten atoms. The optical permittivity is from r²SCAN in VASP.", "check_against_measurements": {"summary": "Barriers for holes were compared with 18 photoemission values from three groups, mostly of simple oxides on GaN. A change of insulator within one group's values was 0.63 eV off, against 1.03 eV for predicting no change, but among the metal oxides alone it was hardly better than predicting no change. Barriers for electrons failed the same check (1.6 eV off, no better than no change), and oxynitrides, the interface's own dipole and the other properties are unchecked.", "properties": {"barrier for holes": {"bar": "missed, with an error in a change of 0.63 eV, where 0.5 was allowed and predicting no change gives 1.03", "least_change_taken_as_resolved": "0.65 eV"}}, "failed": {"barrier for electrons": "an error in a change of 1.63 eV, against a bar of 0.50 and 1.60 for predicting no change"}}, "known_limit": "Against 12 measured cases on GaN and SiC, ten of this method's conduction edges were within about 0.8 eV, as often high as low. MgO's was about 3 eV too low, and that of an oxide of Al and Ti 1.5 eV too high. So a change in the barrier for electrons between insulators was no better than predicting none.", "caveats": ["By our own rule, a cell is partly crystallised if its cations' strongest Bragg peak is over half a perfect crystal's. Glassy ones have 0.15 to 0.4 of it, and some lie between.", "The hybrid's gaps of these glasses can miss those of real films by about 2 eV either way. Silica's is 9.9 eV against a measured 8.9 (Afanas'ev and Stesmans, 2000), and MgO's barriers on GaN are 2.3 eV for holes and 0.1 for electrons, against a measured 1.2 and 2.8 (Supardan and colleagues, 2019)."], "quench_ps": 14.1, "partly_crystallised": false, "density_g_cm3": 2.669, "optical_permittivity_zz": 2.811, "gap_ev": {"r2scan": 4.532, "hse06": 5.86, "dielectric_dependent_pbe0": 7.501, "dielectric_dependent_pbe0_with_vibrations": 7.101}, "cations": {"Sc": {"anions_around": 5.65, "median_bond_angstrom": 2.113}, "Si": {"anions_around": 4.05, "median_bond_angstrom": 1.633}}, "largest_force_left_ev_angstrom": 0.052, "structure_from_learned_potential": {"lattice_angstrom": [[11.821, 0.0, 0.0], [0.0, 11.821, 0.0], [0.0, 0.0, 11.821]], "sites_fractional": [["O", 0.536, 0.486, 0.8809], ["Sc", 0.4928, 0.5102, 0.506], ["O", 0.0814, 0.3594, 0.2596], ["O", 0.8411, 0.8711, 0.8048], ["Sc", 0.0151, 0.811, 0.4763], ["O", 0.5333, 0.9137, 0.7035], ["Sc", 0.9541, 0.5485, 0.9663], ["O", 0.3606, 0.0232, 0.3464], ["O", 0.0642, 0.2102, 0.0835], ["Si", 0.1765, 0.8721, 0.2186], ["O", 0.8667, 0.1174, 0.1715], ["Si", 0.5145, 0.8584, 0.8356], ["O", 0.4908, 0.5017, 0.6742], ["Si", 0.1875, 0.4059, 0.8552], ["O", 0.71, 0.5041, 0.7267], ["O", 0.2692, 0.6468, 0.6781], ["O", 0.4832, 0.1259, 0.7304], ["Si", 0.8425, 0.544, 0.7308], ["Sc", 0.7733, 0.8664, 0.9581], ["O", 0.1138, 0.5524, 0.1599], ["O", 0.2564, 0.2166, 0.271], ["Sc", 0.2048, 0.621, 0.0418], ["Sc", 0.4229, 0.5135, 0.2478], ["O", 0.4635, 0.7374, 0.7843], ["Si", 0.0175, 0.4708, 0.2076], ["O", 0.3114, 0.7665, 0.511], ["O", 0.204, 0.0847, 0.7387], ["O", 0.161, 0.2744, 0.8966], ["Sc", 0.2792, 0.924, 0.4478], ["Si", 0.251, 0.6428, 0.5368], ["O", 0.0099, 0.2414, 0.6978], ["O", 0.7441, 0.239, 0.0226], ["Si", 0.5515, 0.7414, 0.3971], ["O", 0.5072, 0.2378, 0.9208], ["O", 0.6608, 0.9678, 0.2528], ["Si", 0.0026, 0.767, 0.0594], ["O", 0.5499, 0.4424, 0.3508], ["Si", 0.2157, 0.3391, 0.2355], ["O", 0.0184, 0.9807, 0.7279], ["Si", 0.6349, 0.4169, 0.2375], ["O", 0.8727, 0.595, 0.6091], ["Sc", 0.8643, 0.2763, 0.1395], ["Si", 0.4123, 0.7496, 0.1901], ["O", 0.7475, 0.7942, 0.1246], ["O", 0.1187, 0.7767, 0.1359], ["O", 0.4536, 0.6827, 0.308], ["O", 0.2784, 0.6661, 0.8991], ["Si", 0.9285, 0.8693, 0.7025], ["Si", 0.1506, 0.9718, 0.6824], ["O", 0.9332, 0.5164, 0.3047], ["O", 0.1494, 0.4154, 0.7251], ["O", 0.2916, 0.1454, 0.0274], ["O", 0.6644, 0.751, 0.3153], ["Sc", 0.4561, 0.3762, 0.9845], ["O", 0.3662, 0.6375, 0.1245], ["O", 0.9201, 0.6654, 0.1011], ["O", 0.2435, 0.3465, 0.0939], ["O", 0.1187, 0.6507, 0.5015], ["O", 0.9016, 0.1165, 0.9192], ["O", 0.143, 0.9451, 0.5499], ["O", 0.5062, 0.8652, 0.4197], ["O", 0.5949, 0.3184, 0.7332], ["O", 0.9383, 0.4302, 0.0984], ["Sc", 0.0388, 0.1334, 0.8168], ["O", 0.2915, 0.4376, 0.2873], ["O", 0.5229, 0.8191, 0.1523], ["Sc", 0.9683, 0.5584, 0.4762], ["Si", 0.1857, 0.2356, 0.0293], ["Sc", 0.8222, 0.6542, 0.2508], ["O", 0.9159, 0.7156, 0.3836], ["O", 0.8971, 0.8812, 0.5709], ["O", 0.5596, 0.0727, 0.5246], ["O", 0.9431, 0.8857, 0.0411], ["O", 0.6908, 0.1432, 0.8236], ["O", 0.5658, 0.6555, 0.4983], ["Sc", 0.3701, 0.8179, 0.6639], ["Si", 0.0234, 0.3729, 0.6732], ["Sc", 0.3899, 0.5848, 0.805], ["Si", 0.4922, 0.0291, 0.6323], ["O", 0.1171, 0.4969, 0.9298], ["O", 0.7082, 0.2999, 0.2317], ["O", 0.1185, 0.0338, 0.9402], ["O", 0.8557, 0.6101, 0.8511], ["O", 0.1564, 0.9967, 0.1716], ["O", 0.3122, 0.8402, 0.2059], ["O", 0.7177, 0.0255, 0.0109], ["O", 0.7109, 0.5286, 0.2229], ["O", 0.5129, 0.1241, 0.2136], ["Sc", 0.5291, 0.0257, 0.366], ["Sc", 0.3409, 0.0994, 0.1991], ["Sc", 0.0082, 0.0485, 0.0763], ["Si", 0.7673, 0.1328, 0.9374], ["O", 0.0156, 0.4159, 0.5459], ["O", 0.6214, 0.834, 0.9092], ["O", 0.06, 0.7043, 0.9494], ["O", 0.3215, 0.4311, 0.8779], ["O", 0.0212, 0.7656, 0.7026], ["O", 0.4119, 0.9309, 0.8898], ["Sc", 0.1485, 0.7179, 0.7947], ["Sc", 0.6786, 0.1178, 0.1595], ["O", 0.2229, 0.8705, 0.7506], ["O", 0.5257, 0.4186, 0.1411], ["Sc", 0.2764, 0.0326, 0.889], ["Si", 0.5692, 0.2041, 0.8036], ["Si", 0.5902, 0.4527, 0.7572], ["Si", 0.651, 0.8398, 0.2052], ["O", 0.3339, 0.5475, 0.4865], ["O", 0.1427, 0.8584, 0.3496], ["O", 0.3677, 0.978, 0.5943], ["O", 0.9294, 0.4366, 0.757]]}, "structure_after_r2scan": {"lattice_angstrom": [[11.433, 0.192, 0.055], [0.192, 12.273, 0.088], [0.055, 0.088, 11.448]], "sites_fractional": [["O", 0.5382, 0.4572, 0.8811], ["Sc", 0.5105, 0.5304, 0.5041], ["O", 0.0979, 0.3939, 0.2438], ["O", 0.8394, 0.8428, 0.8226], ["Sc", 0.012, 0.7995, 0.4932], ["O", 0.5305, 0.9014, 0.7326], ["Sc", 0.9613, 0.5614, 0.9551], ["O", 0.3483, 0.0567, 0.3683], ["O", 0.0456, 0.2241, 0.093], ["Si", 0.1618, 0.8787, 0.2252], ["O", 0.8602, 0.1305, 0.1845], ["Si", 0.5055, 0.8374, 0.8631], ["O", 0.505, 0.486, 0.6666], ["Si", 0.1838, 0.3971, 0.8238], ["O", 0.7198, 0.4265, 0.7244], ["O", 0.2958, 0.6202, 0.66], ["O", 0.4464, 0.0977, 0.7744], ["Si", 0.8446, 0.4889, 0.7126], ["Sc", 0.7727, 0.8592, 0.981], ["O", 0.0814, 0.565, 0.1064], ["O", 0.3121, 0.3045, 0.2751], ["Sc", 0.2255, 0.639, 0.0592], ["Sc", 0.4271, 0.5496, 0.25], ["O", 0.4669, 0.7228, 0.8014], ["Si", 0.0069, 0.4811, 0.1833], ["O", 0.3052, 0.76, 0.4999], ["O", 0.2122, 0.0416, 0.7583], ["O", 0.1476, 0.2765, 0.8811], ["Sc", 0.278, 0.9236, 0.4473], ["Si", 0.2608, 0.6352, 0.518], ["O", 0.0383, 0.2099, 0.6536], ["O", 0.7345, 0.2285, 0.019], ["Si", 0.5405, 0.7665, 0.4204], ["O", 0.4885, 0.2282, 0.9446], ["O", 0.6686, 0.9907, 0.2925], ["Si", 0.0083, 0.7791, 0.0438], ["O", 0.5648, 0.4724, 0.3512], ["Si", 0.2307, 0.3817, 0.1957], ["O", 0.0276, 0.9461, 0.7562], ["Si", 0.6432, 0.4496, 0.2253], ["O", 0.8522, 0.5507, 0.5881], ["Sc", 0.8646, 0.284, 0.1215], ["Si", 0.4207, 0.7866, 0.2026], ["O", 0.7623, 0.8256, 0.164], ["O", 0.1216, 0.7804, 0.1369], ["O", 0.4617, 0.7087, 0.3175], ["O", 0.2847, 0.6331, 0.9032], ["Si", 0.929, 0.8514, 0.7161], ["Si", 0.163, 0.9325, 0.6993], ["O", 0.9269, 0.5298, 0.2859], ["O", 0.1697, 0.3808, 0.6849], ["O", 0.2931, 0.1457, 0.0568], ["O", 0.6666, 0.7769, 0.3537], ["Sc", 0.4331, 0.3721, 0.9943], ["O", 0.3857, 0.686, 0.1241], ["O", 0.9023, 0.6964, 0.0721], ["O", 0.237, 0.337, 0.0619], ["O", 0.1227, 0.6321, 0.4972], ["O", 0.8976, 0.1134, 0.905], ["O", 0.1419, 0.9286, 0.561], ["O", 0.4845, 0.8863, 0.4321], ["O", 0.5504, 0.2877, 0.7316], ["O", 0.9253, 0.4355, 0.0787], ["Sc", 0.0444, 0.1216, 0.7947], ["O", 0.2862, 0.5028, 0.1741], ["O", 0.5312, 0.8619, 0.1805], ["Sc", 0.9708, 0.5449, 0.462], ["Si", 0.1671, 0.2178, 0.0155], ["Sc", 0.8225, 0.6747, 0.249], ["O", 0.9154, 0.7104, 0.391], ["O", 0.8899, 0.8803, 0.5848], ["O", 0.5496, 0.072, 0.5664], ["O", 0.9554, 0.9003, 0.0312], ["O", 0.6694, 0.1267, 0.8272], ["O", 0.5364, 0.6897, 0.5345], ["Sc", 0.3926, 0.7894, 0.6535], ["Si", 0.0433, 0.34, 0.6312], ["Sc", 0.4054, 0.5661, 0.8043], ["Si", 0.4761, 0.0115, 0.6642], ["O", 0.1047, 0.5055, 0.8588], ["O", 0.7257, 0.341, 0.2211], ["O", 0.1283, 0.0914, 0.9548], ["O", 0.8549, 0.5627, 0.8273], ["O", 0.1237, 0.9959, 0.1786], ["O", 0.3075, 0.8649, 0.2304], ["O", 0.7214, 0.022, 0.0226], ["O", 0.7009, 0.5668, 0.2066], ["O", 0.5244, 0.1503, 0.2477], ["Sc", 0.5241, 0.0471, 0.3972], ["Sc", 0.354, 0.1543, 0.2292], ["Sc", 0.9936, 0.0592, 0.082], ["Si", 0.7602, 0.1234, 0.9356], ["O", 0.0279, 0.3959, 0.505], ["O", 0.615, 0.8181, 0.9433], ["O", 0.0726, 0.7156, 0.9364], ["O", 0.3204, 0.4182, 0.8572], ["O", 0.0191, 0.745, 0.6902], ["O", 0.3985, 0.9086, 0.9237], ["Sc", 0.152, 0.6748, 0.7819], ["Sc", 0.6868, 0.1217, 0.1715], ["O", 0.2345, 0.8224, 0.7452], ["O", 0.523, 0.4439, 0.1403], ["Sc", 0.306, 0.045, 0.9084], ["Si", 0.5413, 0.1868, 0.8216], ["Si", 0.5868, 0.4116, 0.755], ["Si", 0.6594, 0.8693, 0.2451], ["O", 0.3482, 0.5539, 0.44], ["O", 0.1272, 0.8579, 0.3584], ["O", 0.3624, 0.9545, 0.6099], ["O", 0.9422, 0.3898, 0.7211]]}, "run_times": ["r²SCAN and HSE06 on the channel's crystal in our DFT code (4 atoms): 11 s on 16 vCPUs (Intel Xeon).", "melt, quench and vibrations of the glass with PET-MAD, 6 runs (110 atoms): 1,724 to 2,504 s each on 4 vCPUs (AMD EPYC).", "r²SCAN relaxation of the glass in our DFT code, 6 runs (110 atoms): 144 to 370 s each on 16 vCPUs (AMD EPYC, Intel Xeon).", "levels of the glass in our DFT code, once with HSE06 and twice with dielectric-dependent PBE0, 6 runs (110 atoms): 204 to 1,012 s each on 16 vCPUs (AMD EPYC).", "melt and quench of the insulator on the channel with PET-MAD, 10 runs (298 atoms): 1,475 to 3,353 s each on 16 vCPUs (AMD EPYC).", "r²SCAN relaxation of the stack in our DFT code, 10 runs (388 atoms): 315 to 712 s each on 16 vCPUs (AMD EPYC, Intel Xeon)."]}